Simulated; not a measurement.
{"formula": "ScZr2", "space_group": "P6/mmm", "property": "relaxed structure and formation energy", "method": {"name": "r²SCAN", "program": "dft", "known_error": "On alloys and other crystals with few anions or none in our tests, it missed measured formation enthalpies by 0.05 eV per atom and volumes by 1.5% on average. Its competing phases and elements may have used any of our builds. Put on one zero, their energies agreed within 0.13 meV per atom in nine of ten, but about one magnetic run in fifty ended in another state."}, "notes": ["A learned potential took the relaxation's first steps, and DFT finished it. No distortion of lower symmetry was looked for, except any that an order of spins or orbitals brings, so the crystal may be unstable against one.", "The hull is built from a list of measured and predicted phases of these elements, in the same method. Most of those were relaxed by a learned potential and then loosely by DFT, which in a few left the potential's cell as it was.", "In our tests the cohesive energies of 22 transition metals missed by 0.4 eV per atom on average, and a compound carries its elements' errors in proportion.", "The states at the Fermi level are averaged over about 0.1 eV.", "The formation energy is relative to hcp Sc (ferromagnetic in r²SCAN, unlike the real metal; the moments lower that metal by about 40 meV per Sc atom) and ω-Zr (lower in r²SCAN than its usual form)."], "structure": {"cell": {"a": 5.013, "c": 3.174}, "sites": [["Sc", "1a", 0, 0, 0], ["Zr", "2d", "1/3", "2/3", 0.5]], "relaxed_in": "r²SCAN", "before_relaxation": {"source": "a calculated one from the Alexandria database", "space_group": "P6/mmm", "cell": {"a": 5.02, "c": 3.159}, "sites": [["Sc", "1a", 0, 0, 0], ["Zr", "2d", "1/3", "2/3", 0.5]]}}, "values": {"formation_energy_eV_per_atom": -0.004, "energy_above_hull_meV_per_atom": 11, "cohesive_energy_eV_per_atom": 5.14, "band_gap_eV": 0.0, "states_at_fermi_level_per_eV_per_atom": 1.04, "unenhanced_sommerfeld_coefficient_mJ_per_K2_per_mol_of_atoms": 2.45, "density_g_per_cm3": 5.47, "volume_Å3_per_atom": 23.02, "magnetic_order": "none", "dimensions_of_bonding": 3, "is_polar": false, "nearest_neighbours_Å": {"Zr–Zr": 2.89, "Sc–Sc": 3.17}, "neighbours": {"Sc": "2 Sc at 3.17 Å and 12 Zr at 3.30 Å", "Zr": "5 Zr (3 at 2.89 and 2 at 3.17 Å) and 6 Sc at 3.30 Å"}, "lowest_mixture_of_other_formulas": [{"formula": "ScZr8", "space_group": "P6/mmm", "share_of_atoms": 0.75, "formation_energy_eV_per_atom": -0.02, "structure_is_by_analogy": true}, {"formula": "Sc", "share_of_atoms": 0.25}], "energy_above_that_mixture_meV_per_atom": 11}, "notes_on_the_results": {"notes": ["Another structure of this formula, one from OQMD in space group Cmcm, lies 3 meV per atom below the crystal, which counts as a tie, and its volume is about 3% larger.", "No lower state came from starting with parallel or opposed spins."]}, "run_times": {"relaxation_and_ground_state": ["The learned potential PET-MAD, first guess at the structure, which DFT may not use (3 atoms): 10 s on 4 vCPUs (Intel Xeon).", "r²SCAN single point, 18 runs: from 4 s (3 atoms, 539 k-points, light settings) to 20 s (6 atoms, 264 k-points, spin-polarised, light settings) on 4 vCPUs (Intel Xeon), summing to 2.7 min.", "r²SCAN relaxation (3 atoms, 768 k-points, 5 steps): 10 s on 4 vCPUs (Intel Xeon).", "r²SCAN relaxation (3 atoms, 3,549 k-points, 4 steps): 10 s on 16 vCPUs (Intel Xeon).", "r²SCAN single point with band energies (3 atoms, 768 k-points, bands at 255 k-points): 10 s on 4 vCPUs (Intel Xeon).", "Together these used 15 vCPU-minutes."]}}